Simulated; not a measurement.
{"formula": "BiS2", "space_group": "P2_1", "property": "effective masses", "method": {"name": "r²SCAN+rVV10 without spin–orbit coupling or phonons, as the bare bands' conductivity masses, averaged over each edge's carriers at 300 K", "program": "The DFT code and BoltzTraP2 26.3.1", "known_error": "Without spin–orbit coupling, masses in compounds of Tl, Pb, Bi, Po or At can be far off, and in our tests on two lead chalcogenides were about four times the measured ones or more."}, "notes": ["A carrier's mass is the harmonic mean over directions.", "The distance to the next band is the least at one k-point, among the states within 0.1 eV of the edge.", "Spin–orbit coupling on its heavy atoms can change the masses markedly.", "Coordinates of k are in the reciprocal axes of the conventional cell.", "The remaining notes are on the crystal's structure and ground state.", "Without spin–orbit coupling, the gap in r²SCAN+rVV10 of a compound of Pb, Bi or Po can be far wider than the real one, as it is in PbTe and Bi₂Te₃.", "With spin–orbit coupling a gap in r²SCAN+rVV10 is usually too narrow, so it needn't be nearer the real one than the gap without."], "caution": "The crystal's structure or ground state is in some doubt; see the notes after the results.", "values": {"electron_mass_mₑ": 0.27, "electron_masses_by_direction_mₑ": {"along b": 0.16, "at 4° from a": 0.41, "at 4° from the normal to the ab plane": 0.45}, "electron_mass_within_layers_mₑ": 0.43, "electron_density_of_states_mass_mₑ": 0.48, "effective_density_of_conduction_states_at_300_K_per_cm3": 8.3e+18, "conduction_bottom_at": "near k = (0.4, 0, −0.2)", "distance_to_the_next_conduction_band_eV": 1.02, "hole_mass_mₑ": 0.79, "hole_masses_by_direction_mₑ": {"at 5° from a": 0.6, "at 5° from the normal to the ab plane": 0.82, "along b": 1.1}, "hole_mass_within_layers_mₑ": 0.69, "hole_density_of_states_mass_mₑ": 1.8, "effective_density_of_valence_states_at_300_K_per_cm3": 6.3e+19, "valence_top_at": "near k = (0.4, 0, −0.2)", "distance_to_the_next_valence_band_eV": 0.16}, "structure": {"cell": {"a": 4.028, "b": 10.156, "c": 7.313, "beta": 106.03}, "sites": [["Bi", "2a", 0.0583, 0, 0.1192], ["Bi", "2a", 0.2796, 0.7647, 0.5584], ["S", "2a", 0.0838, 0.2538, 0.1693], ["S", "2a", 0.2958, 0.509, 0.591], ["S", "2a", 0.37, 0.2277, 0.7403], ["S", "2a", 0.4186, 0.0368, 0.8396]], "relaxed_in": "r²SCAN+rVV10", "starting_structure": "a guess, made by putting other elements into another crystal's structure, and relaxing or resizing it with learned potentials"}, "ground_state": {"method": "r²SCAN+rVV10", "program": "dft", "energy_above_hull_meV_per_atom": 22, "magnetic_order": "none"}, "notes_on_the_results": {"notes": ["The remaining notes are on the crystal's structure and ground state.", "The crystal's structure is within 0.1 Å of space group Cmc2_1.", "Another structure of this formula, one from the Materials Project in space group C2/m, lies 11 meV per atom below the crystal."]}, "run_times": {"this_property": ["r²SCAN+rVV10 single point with band energies, 6 runs (12 atoms, 40 k-points): from 19 s (bands at 64 k-points) to 33 s (bands at 320 k-points) on 16 vCPUs (AMD EPYC), summing to 2.5 min.", "r²SCAN+rVV10 single point with band energies (12 atoms, 40 k-points, bands at 2 k-points): 13 s on 4 vCPUs (AMD EPYC).", "BoltzTraP2, band interpolation and Boltzmann transport (12 atoms, 5 bands, 771 irreducible k-points): 25 s on 4 vCPUs (AMD EPYC).", "Together these used 43 vCPU-minutes."]}}